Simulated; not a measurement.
{"material": "amorphous SiO₂/largely crystalline HfO₂ with an oxide layer of 75% P and 25% Y", "family": "dipole layers between amorphous silica and largely crystalline hafnia", "design": {"dopant": "P", "codopant": "Y", "share": 25}, "added_cations_1e14_per_cm2": {"P": 5.44, "Y": 1.81}, "method": "Learned potentials made this structure. NEP89 quenched the two films, and PET-MAD relaxed them, and then, with every mass set to 25 u, melted the middle of the stack at 5000 K, held it at 3200 K for 4.5 ps, cooled it to 1400 K in 9 ps and then to 100 K, and relaxed it. r²SCAN at 500 eV (PAW, Γ point, dipole correction) then relaxed it for up to 12 steps, towards 0.12 eV/Å. Atoms tagged 0 stayed where the potentials put them, and those tagged 2 moved as one body. The undoped stacks' and crystalline oxides' values were calculated beforehand in the DFT code, with the same PAW files. A threshold shift is the vacuum step of a blank, which is the same stack with a layer of HfO₂, less this stack's. Each film's order is measured by the strongest Bragg peak of its outermost 12 cations, which is 1 in a perfect crystal. With only that many atoms, even a glass has a sizeable peak by chance. They are mostly atoms that are held during the melt, so either film can be less ordered nearer the layer. A cell counts only if a chain of bonds to oxygen joins the silica to the hafnia. By our own rule, a bond is within 1.25 times the sum of two covalent radii, or 3.1 Å for Ag, Cd, Hg, Tl, Pb, Bi and Po. This test wasn't applied to the blank's cells, or to those of the check against measurements. In trials with P alone, no chain of bonds joined the silica to the hafnia in 3 of 16 cells. The shift of such a cell is that of two separate faces with the oxide between them, and not of a bonded gate stack.", "check_against_measurements": "This method missed its check: for six elements, differences between mean shifts were 0.32 V off, where 0.25 was allowed and predicting no change gives 0.44. That supports a large change's direction, and not its size. The other quantities are unchecked. No measured shift was compared for P. Measured with Y alone, in other stacks: −0.14 V for 0.1 nm of its oxide, and −0.22 V for 0.7 nm (Zheng et al., IEEE Transactions on Electron Devices, 2022).", "limits": "There is no silicon channel, gate metal or fixed charge, and the layer was put at the interface by hand. The potentials have no explicit long-range electrostatics. PET-MAD's energies favour large dipoles more than r²SCAN's do, so it probably exaggerates differences between layers. The slab's free faces can set its gap. The melt's height is fixed by an assumed volume for each oxide, which the added thickness mostly repeats.", "zero_of_the_shifts": "The blank only adds HfO₂ to HfO₂, which should shift nothing, yet its vacuum step lies 0.26 ± 0.05 V from that of the stack with no layer, for an unknown cause. So the zero of these shifts is unsure by about that much, and those from the blank were mostly more negative than the measured ones.", "threshold_shift_of_all_cells_V": {"mean": -0.42, "standard_error": 0.111, "cells": 114, "mean_from_the_stack_with_no_layer": -0.139}, "r2SCAN": {"vacuum_step_hafnia_less_silica_eV": -1.386, "slab_gap_eV": 4.088, "highest_filled_state_shares": {"O": 0.93, "Si": 0.07, "Hf": 0.0, "P": 0.0, "Y": 0.0}, "lowest_empty_state_shares": {"O": 0.39, "Si": 0.0, "Hf": 0.6, "P": 0.0, "Y": 0.0}, "threshold_shift_V": 0.003, "largest_force_left_eV_per_angstrom": 0.115, "dopants": {"P": {"effective_coordination_number": 3.96, "oxygen_bond_angstrom": 1.539, "share_of_its_oxygens_on_Si": 0.08, "share_of_its_oxygens_on_Hf": 0.75}, "Y": {"effective_coordination_number": 5.25, "oxygen_bond_angstrom": 2.266, "share_of_its_oxygens_on_Si": 0.0, "share_of_its_oxygens_on_Hf": 0.64}}, "strongest_Bragg_peak_of_the_outermost": {"Hf": 1.0, "Si": 0.65}, "fewest_bonds_to_cut_to_part_the_films": 2, "Si_O_Si_bridges": 45, "oxygens_on_one_Si": 5, "O_O_bonds": 0}, "structure_from_the_learned_potentials": {"cell_angstrom": [10.5, 10.5, 30.0], "elements": "O O O O O O O O Si O Si O O O Si O Si O O Si O Si O O Si Si Si O O O Si O O O Si O Si O O O Si O O O O O O O O Si Si Si Si O Si O O O O Si O O Si O Si O Si O O O Si Si Hf O O Hf Hf O O O O Hf O O O O O Hf O Hf O O O O Hf O O Hf O Hf O Hf O O O O O O Hf O O O O Hf Hf Hf O Hf O O Hf O O O Hf O Hf O O O Hf Hf O O Hf O Hf O O O Hf O Hf O P O O O O Y O P O O P O O O O O O O P O O P O P Y O", "tags": "00101010110110110010100000011110010101010110100010100010111100111010101121212222121221211112112121121212221122221211212211212212212211211112121111111111111111111111111111", "positions_angstrom": [[5.346, 7.885, 5.453], [6.791, 5.822, 5.854], [5.318, 8.73, 12.442], [0.037, 2.566, 6.669], [3.477, 7.18, 13.526], [3.437, 4.273, 8.088], [8.577, 5.719, 11.913], [1.665, 0.792, 5.701], [4.713, 8.271, 13.894], [6.28, 0.956, 10.297], [1.586, 2.216, 6.463], [7.216, 4.905, 9.789], [0.907, 9.84, 9.957], [2.336, 8.826, 7.2], [7.539, 0.876, 9.454], [1.625, 3.464, 9.772], [7.77, 0.373, 6.302], [4.191, 5.452, 5.83], [6.62, 3.947, 12.097], [1.474, 7.513, 7.676], [4.198, 9.535, 14.716], [8.383, 5.905, 6.123], [7.542, 0.557, 7.898], [5.347, 9.317, 7.65], [9.937, 8.491, 5.913], [5.214, 8.133, 8.764], [2.143, 9.734, 5.838], [0.841, 5.224, 11.723], [6.515, 8.295, 9.816], [4.214, 7.98, 10.062], [1.395, 10.323, 11.484], [5.153, 6.782, 7.849], [8.458, 3.424, 7.989], [2.603, 3.211, 12.136], [2.932, 2.97, 8.903], [5.041, 1.955, 12.463], [5.375, 6.476, 6.252], [5.755, 7.377, 14.762], [8.534, 5.994, 7.748], [1.74, 8.75, 11.866], [9.028, 3.075, 6.491], [0.03, 0.444, 12.163], [9.834, 5.048, 9.725], [8.937, 9.77, 6.003], [10.186, 7.466, 10.866], [9.098, 7.178, 5.377], [3.725, 9.862, 5.397], [1.899, 6.135, 6.896], [9.003, 1.151, 10.067], [8.52, 4.809, 8.859], [5.531, 7.879, 11.097], [2.922, 4.879, 6.657], [5.168, 9.394, 6.021], [10.449, 7.977, 7.368], [9.447, 1.546, 11.615], [0.84, 8.941, 5.134], [5.973, 6.398, 11.582], [2.732, 0.713, 11.648], [8.43, 6.852, 18.728], [1.25, 3.69, 11.336], [6.382, 10.398, 5.588], [2.355, 1.893, 7.85], [1.036, 8.259, 10.446], [3.97, 2.406, 10.005], [6.586, 2.479, 12.727], [8.192, 1.866, 5.794], [3.666, 2.063, 11.586], [2.261, 3.598, 5.866], [1.677, 7.343, 9.266], [8.988, 4.465, 5.639], [9.988, 5.887, 11.116], [7.103, 5.271, 11.37], [3.963, 2.4, 24.44], [9.3, 7.528, 20.938], [2.674, 4.153, 24.811], [5.453, 5.934, 16.039], [1.298, 4.152, 23.341], [0.176, 9.403, 23.044], [7.955, 5.896, 22.85], [7.95, 9.397, 22.849], [3.224, 6.476, 15.949], [3.96, 9.4, 24.441], [9.549, 4.979, 17.522], [5.429, 5.901, 23.043], [5.114, 7.65, 24.862], [9.166, 4.418, 20.6], [2.702, 9.401, 22.858], [5.376, 3.91, 19.293], [0.458, 7.897, 17.46], [0.107, 3.985, 19.248], [7.456, 1.786, 16.542], [7.92, 7.649, 24.802], [4.214, 0.494, 20.965], [1.708, 7.658, 21.217], [1.297, 7.653, 23.342], [4.647, 8.544, 19.855], [2.669, 0.651, 24.812], [2.852, 9.486, 20.771], [5.221, 7.231, 17.656], [3.966, 5.9, 24.439], [6.767, 2.745, 14.332], [6.549, 4.152, 23.336], [1.674, 0.688, 21.23], [10.36, 7.653, 24.866], [5.116, 4.151, 24.863], [2.672, 7.653, 24.814], [6.666, 4.117, 21.128], [7.529, 6.056, 16.45], [9.208, 9.4, 24.433], [2.706, 5.904, 22.857], [0.178, 2.403, 23.044], [5.424, 9.403, 23.046], [3.888, 4.212, 20.695], [9.21, 2.402, 24.434], [5.518, 0.494, 19.406], [3.643, 0.24, 16.2], [5.112, 0.652, 24.865], [2.93, 2.26, 20.762], [7.918, 0.653, 24.798], [10.359, 0.652, 24.862], [0.288, 8.013, 19.534], [1.882, 2.754, 18.989], [7.921, 4.154, 24.811], [7.139, 0.656, 21.207], [6.542, 0.652, 23.333], [7.952, 2.41, 22.85], [8.059, 9.26, 20.719], [0.181, 5.904, 23.049], [10.363, 4.15, 24.864], [7.153, 9.876, 18.952], [1.295, 0.652, 23.34], [9.21, 5.9, 24.436], [9.825, 9.918, 16.453], [9.64, 9.704, 19.567], [6.544, 7.652, 23.332], [4.322, 2.194, 19.259], [2.431, 5.702, 20.734], [5.096, 1.588, 15.701], [1.327, 4.116, 17.193], [2.704, 2.398, 22.859], [7.79, 6.049, 20.641], [5.426, 2.403, 23.045], [8.034, 2.597, 20.702], [1.367, 3.97, 21.141], [2.537, 3.252, 17.608], [4.397, 5.013, 14.449], [3.752, 4.169, 17.828], [1.772, 9.298, 19.234], [5.621, 6.122, 19.809], [0.892, 6.07, 16.185], [3.321, 6.603, 19.153], [6.321, 2.48, 15.801], [6.713, 2.243, 19.23], [9.484, 2.226, 19.285], [8.18, 5.668, 17.758], [5.984, 3.857, 16.421], [7.304, 4.74, 18.628], [4.517, 10.345, 17.836], [6.809, 7.737, 21.258], [1.81, 9.789, 16.309], [8.024, 1.713, 12.406], [0.456, 8.009, 15.096], [0.51, 8.979, 16.265], [0.836, 5.895, 19.439], [2.698, 2.07, 16.696], [4.739, 7.195, 19.103], [1.804, 5.377, 14.273], [3.184, 5.953, 14.454], [8.715, 0.558, 17.915], [10.342, 2.896, 11.639]]}, "structure_after_r2SCAN": {"cell_angstrom": [10.5, 10.5, 30.0], "elements": "O O O O O O O O Si O Si O O O Si O Si O O Si O Si O O Si Si Si O O O Si O O O Si O Si O O O Si O O O O O O O O Si Si Si Si O Si O O O O Si O O Si O Si O Si O O O Si Si Hf O O Hf Hf O O O O Hf O O O O O Hf O Hf O O O O Hf O O Hf O Hf O Hf O O O O O O Hf O O O O Hf Hf Hf O Hf O O Hf O O O Hf O Hf O O O Hf Hf O O Hf O Hf O O O Hf O Hf O P O O O O Y O P O O P O O O O O O O P O O P O P Y O", "tags": "00101010110110110010100000011110010101010110100010100010111100111010101121212222121221211112112121121212221122221211212211212212212211211112121111111111111111111111111111", "positions_angstrom": [[5.346, 7.885, 5.453], [6.791, 5.822, 5.854], [5.214, 8.581, 12.476], [0.037, 2.566, 6.669], [3.352, 7.038, 13.57], [3.437, 4.273, 8.088], [8.554, 5.617, 11.934], [1.665, 0.792, 5.701], [4.607, 8.108, 13.926], [6.306, 0.948, 10.301], [1.586, 2.216, 6.463], [7.216, 4.87, 9.788], [0.854, 9.753, 9.948], [2.336, 8.826, 7.2], [7.556, 0.862, 9.449], [1.626, 3.452, 9.775], [7.77, 0.373, 6.302], [4.191, 5.452, 5.83], [6.609, 3.832, 12.087], [1.474, 7.513, 7.676], [4.107, 9.368, 14.759], [8.383, 5.905, 6.123], [7.542, 0.557, 7.898], [5.347, 9.317, 7.65], [9.937, 8.491, 5.913], [5.214, 8.133, 8.764], [2.143, 9.734, 5.838], [0.815, 5.145, 11.744], [6.487, 8.262, 9.853], [4.19, 7.929, 10.041], [1.383, 10.243, 11.455], [5.153, 6.782, 7.849], [8.458, 3.424, 7.989], [2.58, 3.117, 12.136], [2.932, 2.97, 8.903], [5.013, 1.84, 12.427], [5.375, 6.476, 6.252], [5.637, 7.192, 14.792], [8.534, 5.994, 7.748], [1.737, 8.679, 11.847], [9.028, 3.075, 6.491], [0.033, 0.359, 12.16], [9.83, 5.012, 9.733], [8.937, 9.77, 6.003], [10.163, 7.392, 10.901], [9.098, 7.178, 5.377], [3.725, 9.862, 5.397], [1.899, 6.135, 6.896], [9.03, 1.083, 10.047], [8.52, 4.809, 8.859], [5.479, 7.787, 11.102], [2.922, 4.879, 6.657], [5.168, 9.394, 6.021], [10.449, 7.977, 7.368], [9.457, 1.46, 11.603], [0.84, 8.941, 5.134], [5.943, 6.303, 11.567], [2.715, 0.639, 11.565], [8.326, 6.641, 18.79], [1.238, 3.623, 11.34], [6.382, 10.398, 5.588], [2.355, 1.893, 7.85], [1.003, 8.181, 10.45], [3.968, 2.388, 9.994], [6.57, 2.337, 12.676], [8.192, 1.866, 5.794], [3.646, 1.991, 11.555], [2.261, 3.598, 5.866], [1.656, 7.294, 9.262], [8.988, 4.465, 5.639], [9.965, 5.811, 11.144], [7.079, 5.174, 11.374], [3.886, 2.191, 24.519], [9.204, 7.32, 21.003], [2.597, 3.944, 24.889], [5.336, 5.743, 16.06], [1.221, 3.943, 23.419], [0.098, 9.193, 23.122], [7.878, 5.686, 22.928], [7.873, 9.188, 22.928], [3.102, 6.314, 15.995], [3.883, 9.191, 24.519], [9.421, 4.776, 17.565], [5.352, 5.692, 23.121], [5.037, 7.441, 24.94], [9.058, 4.223, 20.625], [2.624, 9.191, 22.936], [5.282, 3.731, 19.427], [0.36, 7.72, 17.516], [-0.0, 3.799, 19.274], [7.354, 1.606, 16.557], [7.842, 7.44, 24.88], [4.106, 0.283, 21.028], [1.608, 7.452, 21.295], [1.22, 7.444, 23.421], [4.531, 8.341, 19.896], [2.592, 0.441, 24.89], [2.755, 9.273, 20.846], [5.102, 6.998, 17.72], [3.888, 5.691, 24.517], [6.754, 2.502, 14.295], [6.472, 3.943, 23.414], [1.575, 0.485, 21.304], [10.283, 7.444, 24.944], [5.039, 3.942, 24.941], [2.594, 7.444, 24.892], [6.586, 3.916, 21.206], [7.424, 5.908, 16.498], [9.131, 9.191, 24.512], [2.628, 5.695, 22.935], [0.101, 2.194, 23.123], [5.347, 9.193, 23.124], [3.774, 4.027, 20.802], [9.133, 2.192, 24.512], [5.415, 0.315, 19.478], [3.573, 0.094, 16.237], [5.034, 0.442, 24.943], [2.812, 2.066, 20.836], [7.841, 0.444, 24.876], [10.281, 0.442, 24.94], [0.185, 7.815, 19.59], [1.813, 2.622, 19.034], [7.844, 3.945, 24.889], [7.037, 0.455, 21.287], [6.464, 0.443, 23.411], [7.875, 2.2, 22.928], [7.954, 9.065, 20.784], [0.104, 5.694, 23.128], [10.286, 3.941, 24.942], [7.051, 9.695, 19.031], [1.218, 0.443, 23.419], [9.133, 5.69, 24.514], [9.776, 9.78, 16.528], [9.524, 9.492, 19.62], [6.467, 7.443, 23.41], [4.232, 2.022, 19.375], [2.309, 5.498, 20.816], [5.016, 1.42, 15.665], [1.286, 3.986, 17.228], [2.626, 2.189, 22.937], [7.712, 5.861, 20.711], [5.349, 2.193, 23.123], [7.952, 2.391, 20.766], [1.255, 3.758, 21.213], [2.478, 3.105, 17.655], [4.244, 4.856, 14.468], [3.724, 3.978, 17.878], [1.666, 9.098, 19.315], [5.506, 5.93, 19.898], [0.744, 5.909, 16.213], [3.205, 6.387, 19.237], [6.256, 2.296, 15.756], [6.634, 2.055, 19.305], [9.394, 2.026, 19.346], [8.051, 5.477, 17.802], [5.926, 3.695, 16.308], [7.15, 4.548, 18.638], [4.445, 10.212, 17.874], [6.715, 7.541, 21.332], [1.758, 9.613, 16.419], [8.031, 1.604, 12.374], [0.389, 7.883, 15.155], [0.447, 8.827, 16.343], [0.724, 5.696, 19.503], [2.625, 1.915, 16.751], [4.621, 6.979, 19.164], [1.665, 5.257, 14.308], [3.05, 5.814, 14.5], [8.596, 0.375, 17.962], [10.343, 2.812, 11.62]]}, "notes_on_the_results": {"note": "This is one small cell. Its step scatters from cell to cell by 0.6 to 1.2 V, depending on the layer, so only the mean of many is a prediction. A state's shares are as the DFT code divides it among the atoms, and another division would give other shares. In 26 of the 114 cells in the mean, cutting 3 bonds or fewer would part the two films. The other 88 have a mean shift of −0.44 ± 0.13 V."}, "run_times": ["melt and quench of 2 cells with the learned potential PET-MAD, 64 runs (170 atoms): 2,610 to 5,539 s each on 4 vCPUs (AMD EPYC, Intel Xeon).", "r²SCAN relaxation, 128 runs (170 atoms): 126 to 662 s each on 16 vCPUs (AMD EPYC, Intel Xeon).", "HSE06 single point, 3 runs (170 atoms): 481 to 887 s each on 16 vCPUs (AMD EPYC, Intel Xeon)."]}